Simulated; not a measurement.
{"formula": "Sc3GaO6", "space_group": "Cmc2_1", "property": "spin–orbit splittings at the band edges", "method": {"name": "r²SCAN with spin–orbit coupling", "program": "dft", "known_error": "In our tests on 11 semiconductors with no atom heavier than tellurium, r²SCAN's split-off energies were typically 5% under the measured ones (in Carrier and Wei, arXiv:cond-mat/0403409), while its gaps are usually too narrow, and its spin splittings have had only one test against measurement (Sakano et al., arXiv:1205.3005)."}, "notes": ["The bands, and so the gap, were made self-consistent with spin–orbit coupling, with no atom moved.", "Coordinates of k are in the reciprocal axes of the conventional cell.", "The remaining notes are on the crystal's structure and ground state.", "The gap in r²SCAN is typically 20 to 30% too narrow, by our tests."], "caution": "The crystal's structure or ground state is in some doubt; see the notes after the results.", "structure": {"cell": {"a": 8.285, "b": 10.42, "c": 5.117}, "sites": [["Sc", "4a", 0, 0.0995, 0], ["Sc", "8b", 0.1929, 0.3967, 0.0573], ["Ga", "4a", 0, 0.3038, 0.5798], ["O", "4a", 0, 0.2844, 0.227], ["O", "4a", 0, 0.4625, 0.7453], ["O", "8b", 0.1617, 0.0236, 0.2779], ["O", "8b", 0.1639, 0.2288, 0.7737]], "relaxed_in": "r²SCAN", "starting_structure": "a calculated one from the Alexandria database"}, "values": {"r²SCAN_gap_without_the_coupling_eV": 4.56, "r²SCAN_gap_with_the_coupling_eV": 4.56, "valence_top_at": "zone-boundary point k = (0, 1, 0)", "conduction_bottom_at": "near k = (0.33, 0, 0.42)", "valence_spin_splitting_meV": 0, "valence_spin_splitting_coefficient_α_eV_Å": "under 0.05", "conduction_spin_splitting_meV": 2}, "ground_state": {"method": "r²SCAN", "program": "dft", "energy_above_hull_meV_per_atom": 61, "magnetic_order": "none"}, "notes_on_the_results": {"notes": ["Without the coupling, neither edge is a threefold level that lies clear of the other bands, so no split-off energy is given.", "Spins at the valence edge: the band's two branches lie within 1 meV of each other. Near the zone-boundary point k = (0, 1, 0) they have no splitting that is linear in k, or one with a coefficient under 0.05 eV Å.", "Spins at the conduction edge: the band's two branches lie 2.4 meV apart. The edge is a valley away from the k-points at which time reversal makes them meet, so it has no linear coefficient.", "The remaining notes are on the crystal's structure and ground state.", "Another structure of this formula, one from Alexandria in space group R-3, lies 50 meV per atom below the crystal."]}, "run_times": {"this_property": ["r²SCAN+SOC single point with band energies (20 atoms, 48 k-points, with a search for the band edges over many further k-points): 57 s on 16 vCPUs (AMD EPYC)."]}}